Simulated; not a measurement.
{"material": "amorphous W₇₀B₁₇Si₁₃", "nominal_atomic_percent": {"B": 17.0, "Si": 13.0, "W": 70.0}, "how_its_cells_were_made": "The learned potential PET-MAD-S 1.6 cooled 6 melts of about 100 atoms (starting temperature 4500 K) at 120 K/ps, with its pressure corrected to DFT's, to 45% of their starting temperature, and then to 300 K in a few ps. VASP, in r²SCAN at one k-point, without spin, then relaxed each glass's atoms and volume at 0 K. So fast a quench leaves more disorder than a real glass has, and the composition may really crystallise or unmix.", "cell": "Number 2 of 6. One cell's values scatter about the glass's.", "atoms_in_the_cell": {"B": 18, "Si": 13, "W": 72}, "structure": {"method": "A learned potential's quench, relaxed in r²SCAN by VASP.", "cubic_cell_side_angstrom": 11.308, "positions_angstrom": {"B": [[10.16, 0.4, 1.97], [1.85, 5.24, 1.02], [1.0, 7.88, 3.29], [4.53, 6.75, 4.33], [8.47, 1.15, 2.09], [7.14, 5.42, 1.04], [9.96, 1.47, 5.0], [10.37, 5.5, 11.25], [0.57, 8.93, 8.94], [5.6, 2.77, 4.55], [4.45, 2.34, 3.17], [1.06, 6.29, 4.25], [5.47, 2.75, 9.05], [2.54, 6.69, 0.27], [9.32, 2.77, 7.75], [3.51, 8.13, 7.23], [2.8, 6.08, 4.7], [6.41, 6.41, 6.87]], "Si": [[0.86, 3.33, 3.86], [8.37, 6.63, 5.29], [6.4, 0.91, 8.5], [6.78, 10.45, 4.9], [2.22, 1.71, 10.62], [2.82, 4.84, 8.11], [3.28, 10.84, 11.3], [6.63, 8.6, 1.08], [6.93, 2.99, 6.93], [2.57, 10.75, 4.75], [0.13, 5.16, 7.64], [2.82, 0.64, 6.95], [5.37, 10.74, 1.43]], "W": [[5.98, 4.93, 8.37], [10.5, 5.02, 4.92], [8.81, 4.87, 7.25], [4.15, 8.33, 0.66], [8.95, 9.2, 5.63], [7.92, 8.55, 3.23], [0.5, 3.29, 0.16], [8.02, 2.69, 4.64], [5.61, 1.03, 6.06], [9.71, 1.51, 0.12], [4.08, 4.48, 3.97], [0.89, 0.29, 0.88], [10.88, 2.9, 6.34], [3.48, 9.46, 9.05], [4.71, 9.21, 3.4], [6.14, 6.81, 10.77], [0.38, 7.18, 1.06], [8.33, 5.24, 3.09], [8.29, 5.56, 10.03], [1.83, 4.58, 5.87], [1.25, 5.5, 10.12], [6.29, 3.63, 2.43], [8.34, 11.27, 9.66], [10.06, 9.78, 7.96], [2.85, 8.23, 5.01], [4.51, 1.92, 0.76], [10.21, 7.26, 3.63], [4.17, 6.17, 6.51], [8.6, 0.88, 6.82], [8.29, 10.39, 1.19], [10.32, 3.93, 9.43], [1.65, 9.49, 7.0], [9.07, 11.21, 3.88], [2.15, 9.5, 2.35], [6.17, 7.98, 5.39], [0.02, 0.3, 6.37], [8.23, 7.4, 7.76], [10.56, 1.25, 8.88], [4.33, 5.2, 0.94], [7.15, 9.95, 7.53], [5.6, 8.02, 8.29], [1.65, 7.13, 8.04], [10.76, 9.48, 2.08], [8.86, 7.06, 1.0], [3.75, 6.65, 9.63], [2.72, 2.07, 4.79], [7.87, 2.73, 9.33], [10.48, 9.9, 10.64], [0.54, 0.7, 3.58], [7.06, 1.41, 0.4], [6.38, 4.95, 5.14], [4.52, 9.98, 6.51], [1.58, 2.64, 8.14], [5.87, 10.25, 10.3], [4.05, 0.94, 9.05], [4.31, 3.18, 6.9], [2.83, 6.67, 2.59], [11.14, 4.95, 2.15], [6.19, 3.89, 10.96], [2.58, 3.37, 1.97], [5.93, 6.65, 2.59], [8.05, 8.58, 10.08], [8.87, 3.93, 0.75], [10.52, 7.2, 9.59], [3.64, 3.63, 10.02], [0.26, 9.49, 4.69], [1.65, 8.8, 10.94], [3.35, 0.52, 2.63], [9.99, 2.58, 2.91], [10.7, 7.3, 6.54], [6.38, 0.97, 3.15], [1.37, 11.1, 9.15]]}}, "density": {"method": "The volume that VASP's r²SCAN gave after the learned potential's quench.", "known_error": "Against 31 measured amorphous metals it was 3% high on average, and its root-mean-square error in a change was 9%.", "g_per_cm3": 15.8}, "resistivity": {"method": "Calculated by the Kubo–Greenwood formula, in r²SCAN without spin, by our plane-wave PAW DFT code, at 500 eV on a shifted 3×3×3 mesh. The formula's delta function is broadened to a half-width of 0.1 eV at 1/e of its height. The conductivity is averaged over the axes. The structure is VASP's relaxed one, with no thermal motion, so the temperature enters only by the Fermi function. Spin–orbit coupling, localisation beyond the cell, and a real sample's impurities, voids and surfaces are left out.", "known_error": "It narrowly missed our bar on 93 measured amorphous metals with under 40% of Mn, Fe and Co. It was about 10% low on average, and the root-mean-square error of the logarithm was 26% (32% among films), against 53% for one constant. By a split made afterwards, the 71 that are based on transition metals give 21% against 28%, with 83% of clearly different pairs in the right order, where our bar is 85%. All ten that measure over 300 µΩ cm came out at 0.4 to 0.7 of that. Only one of the 93 held nitrogen, and none was a boride or phosphide of an early transition metal.", "at_300_k_microohm_cm": 153.0, "at_other_broadenings_microohm_cm": {"0.05 eV": 175.0, "0.2 eV": 152.0, "0.4 eV": 152.0}, "notes_on_the_results": {"cautions": ["Among the checked alloys that were calculated at 100 to 200 µΩ cm, one constant did as well as this method (22%), so a small difference from another such alloy may not be real."]}}, "density_of_states": {"method": "Our sums over the same levels, in r²SCAN without spin, by our plane-wave PAW DFT code, each broadened by exp(−x²/s²) with s = 0.15 eV, and counting both spins.", "known_error": "It wasn't checked against measurements. A measured Sommerfeld coefficient is larger than the bare one, by the electrons' coupling to vibrations and spins.", "at_the_fermi_level_per_ev_and_atom": 0.48}, "run_times": ["r²SCAN ground state and Kubo–Greenwood sums in our DFT code (103 atoms): 194 s on 16 vCPUs (AMD EPYC)."]}